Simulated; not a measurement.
{"formula": "Ba3In4O9", "space_group": "R32", "property": "elastic stiffness", "method": {"name": "r²SCAN, from the stresses under strains of about 1% with the atoms relaxed, at 0 K", "program": "dft", "known_error": "In our tests of r²SCAN on semiconductors and insulators without moments, the bulk modulus was typically 6% from the measured one (167 crystals), and the shear modulus 4%, mostly too high (57)."}, "notes": ["The constants are the independent ones, in Voigt's notation, with x along a and y in the plane of a and b.", "The first three moduli are a polycrystal's, as Hill's means of Reuss's and Voigt's bounds, and they give the sound speeds and the Debye temperature. The hydrostatic bulk modulus is a single crystal's, in the limit of zero pressure. The minimum conductivity is Cahill's estimate of what vibrations alone would carry in the same solid fully disordered, at high temperature, and isn't the crystal's.", "An elastically stable crystal can still have unstable vibrations.", "The remaining notes are on the crystal's structure and ground state.", "The gap of an oxide of Zn, Cd, In or tetravalent Sn in r²SCAN is often half the real one."], "structure": {"cell": {"a": 5.91, "c": 24.476}, "sites": [["Ba", "3a", 0, 0, 0], ["Ba", "6c", 0, 0, 0.4196], ["In", "6c", 0, 0, 0.1593], ["In", "6c", 0, 0, 0.2822], ["O", "9d", 0.4595, 0, 0], ["O", "18f", 0.0129, 0.5396, 0.4434]], "relaxed_in": "r²SCAN", "starting_structure": "a calculated one, made by putting other elements into a structure from the Materials Project or the Crystallography Open Database and relaxing it with the learned potential PET-OMat"}, "values": {"bulk_modulus_GPa": 121, "shear_modulus_GPa": 47.8, "young_modulus_GPa": 127, "poisson_ratio": 0.32, "elastically_stable": true, "elastic_constants_GPa": {"C11": 209, "C12": 89.6, "C13": 62.7, "C33": 238, "C44": 28.4, "C14": -2.5}, "density_g_per_cm3": 6.83, "hydrostatic_bulk_modulus_GPa": 121, "bulk_modulus_bounds_GPa": [121, 121], "shear_modulus_bounds_GPa": [43.1, 52.6], "universal_anisotropy_index": 1.1, "bulk_over_shear_modulus": 2.52, "young_moduli_along_x_y_z_GPa": [164, 164, 212], "linear_compressibilities_along_x_y_z_per_TPa": [2.78, 2.78, 2.74], "longitudinal_sound_speed_km_per_s": 5.2, "transverse_sound_speed_km_per_s": 2.65, "mean_sound_speed_km_per_s": 2.97, "debye_temperature_K": 355, "minimum_lattice_thermal_conductivity_W_per_m_K": 0.94}, "ground_state": {"method": "r²SCAN", "program": "dft", "energy_above_hull_meV_per_atom": 18, "magnetic_order": "none"}, "run_times": {"this_property": ["r²SCAN relaxation in a fixed cell for the elastic constants, 5 runs (16 atoms, 108 k-points): from 11 s (3 steps) to 29 s (5 steps) on 16 vCPUs (AMD EPYC), summing to 1.8 min."]}}